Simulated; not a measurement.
{"formula": "Ba4SrIn5", "space_group": "P4/mmm", "property": "relaxed structure and formation energy", "method": {"name": "r²SCAN", "program": "dft", "known_error": "On alloys and other crystals with few anions or none in our tests, it missed measured formation enthalpies by 0.05 eV per atom and volumes by 1.5% on average. Its competing phases and elements may have used any of our builds. Put on one zero, their energies agreed within 0.13 meV per atom in nine of ten, but about one magnetic run in fifty ended in another state."}, "notes": ["A learned potential took the relaxation's first steps, and DFT finished it. No distortion of lower symmetry was looked for, except any that an order of spins or orbitals brings, so the crystal may be unstable against one.", "The hull is built from a list of measured and predicted phases of these elements, in the same method. Most of those were relaxed by a learned potential and then loosely by DFT, which in a few left the potential's cell as it was.", "A label such as Ba1 counts that element's sites, in the structure's order.", "The formation energy is relative to bcc Ba, fcc Sr (ferromagnetic in r²SCAN, unlike the real metal; the moments lower that metal by about 8 meV per Sr atom) and tetragonal In.", "Our list of phases has no other structure of this formula, so none was compared."], "caution": "Some of these results are doubtful; see the notes after them.", "structure": {"cell": {"a": 4.234, "c": 21.3}, "sites": [["Ba", "2g", 0, 0, 0.1936], ["Ba", "2g", 0, 0, 0.3986], ["Sr", "1a", 0, 0, 0], ["In", "1d", 0.5, 0.5, 0.5], ["In", "2h", 0.5, 0.5, 0.0867], ["In", "2h", 0.5, 0.5, 0.2976]], "relaxed_in": "r²SCAN", "before_relaxation": {"source": "a calculated one from the Alexandria database", "space_group": "P4/mmm", "cell": {"a": 4.234, "c": 21.257}, "sites": [["Ba", "2g", 0, 0, 0.1937], ["Ba", "2g", 0, 0, 0.3983], ["Sr", "1a", 0, 0, 0], ["In", "1d", 0.5, 0.5, 0.5], ["In", "2h", 0.5, 0.5, 0.0875], ["In", "2h", 0.5, 0.5, 0.2977]]}}, "values": {"formation_energy_eV_per_atom": -0.534, "energy_above_hull_meV_per_atom": 43, "cohesive_energy_eV_per_atom": 2.73, "band_gap_eV": 0.0, "states_at_fermi_level_per_eV_per_atom": 0.11, "unenhanced_sommerfeld_coefficient_mJ_per_K2_per_mol_of_atoms": 0.26, "density_g_per_cm3": 5.27, "volume_Å3_per_atom": 38.18, "magnetic_order": "antiferromagnetic", "kind_of_order_is_decided_in_this_method": true, "net_moment_μB_per_formula_unit": 0.0, "dimensions_of_bonding": 3, "is_polar": false, "nearest_neighbours_Å": {"Sr–In": 3.52, "Ba–In": 3.69}, "neighbours": {"Ba1": "8 In (4 at 3.72 and 4 at 3.76 Å), 1 Sr at 4.12 Å and 5 Ba (4 at 4.23 and 1 at 4.37 Å)", "Ba2": "8 In at 3.69 Å and 6 Ba (4 at 4.23, 1 at 4.32 and 1 at 4.37 Å)", "Sr": "8 In at 3.52 Å and 2 Ba at 4.12 Å", "In1": "8 Ba at 3.69 Å", "In2": "4 Sr at 3.52 Å, 1 In at 3.70 Å and 4 Ba at 3.76 Å", "In3": "8 Ba (4 at 3.69 and 4 at 3.72 Å)"}, "lowest_mixture_of_other_formulas": [{"formula": "BaIn", "space_group": "Cmcm", "share_of_atoms": 0.8, "formation_energy_eV_per_atom": -0.579, "structure_is_from": "the Materials Project"}, {"formula": "SrIn", "space_group": "Fdd2", "share_of_atoms": 0.2, "formation_energy_eV_per_atom": -0.564, "structure_is_from": "the Materials Project"}], "energy_above_that_mixture_meV_per_atom": 43}, "notes_on_the_results": {"notes": ["The states at the Fermi level are averaged over about 0.1 eV. Its bands overlap so little that this average may be what gives it most of them, so they and the Sommerfeld coefficient are only rough.", "The relaxed crystal is itself among the listed phases, one from Alexandria.", "Only some starts reach its moments, and DFT often gives such a metal moments that the real one lacks, so this one's may not be real.", "It has no gap, as the valence and conduction bands overlap, by at least 0.07 eV."]}, "run_times": {"relaxation_and_ground_state": ["The learned potential PET-MAD, first guess at the structure, which DFT may not use (10 atoms): 16 s on 4 vCPUs (AMD EPYC).", "r²SCAN single point, 9 runs (10 atoms): from 8 s (100 k-points, light settings) to 39 s (98 k-points, spin-polarised, light settings) on 4 vCPUs (AMD EPYC), summing to 3.0 min.", "r²SCAN single point, 10 runs (20 atoms, spin-polarised, light settings): from 9 s (49 k-points) to 27 s (64 k-points) on 16 vCPUs (AMD EPYC), summing to 2.9 min.", "r²SCAN relaxation, 5 runs: from 10 s (10 atoms, 98 k-points, 5 steps) to 35 s (20 atoms, 144 k-points, spin-polarised, 2 steps) on 16 vCPUs (AMD EPYC), summing to 1.7 min.", "r²SCAN single point with band energies, 3 runs (20 atoms, 144 k-points, spin-polarised): from 35 s (bands at 7 k-points) to 53 s (bands at 44 k-points) on 16 vCPUs (AMD EPYC), summing to 2.2 min.", "Together these used 2.0 vCPU-hours."]}}